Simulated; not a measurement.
{"formula": "CuMn3O8", "space_group": "R-3m", "property": "orbital make-up of the electronic states", "method": {"name": "r²SCAN+U+rVV10 (U = 3 eV on Cu and 1.7 eV on Mn), with Löwdin's projections of the states", "program": "our DFT code", "known_error": "In our tests on eleven compounds of Cr to Ni, VASP's U, which acts on other orbitals than our DFT code's, gave the d states 1 to 9 points more of the valence edge, in one made the lowest empty state another band's, and moved the d states' centre up by up to 0.4 eV and the anion's p down by up to 0.6 in the five where those were compared, while another choice of orbitals often changes a share by 10 to 60% of itself."}, "notes": ["Our DFT code projects the states on free atoms' orbitals, made orthogonal by Löwdin's method, and our own script averages over energy, so counts and shares are approximate.", "A shell's centre is the mean energy of the middle 80% of its filled states, over all its element's atoms, and its marks are the means around their 10% and 90% points. Its count includes its share of the bonds, so a formally empty shell has one too.", "What a shell has below the lowest energy that is counted, as in the 2s bands of N, O and F, is left out, so its count can be short.", "Energies are from the Fermi level, and states are counted down to −12 eV. A shell may have gaps between its marks, so its centre is a mean and needn't be a level. Weight in a distant band can pull a mark far out, and the centre too.", "The U lowers the filled states of the shell that it acts on and raises the empty ones, so these figures depend on its size.", "Densities of states are of both spins, and are converged to about 5%, except beside narrow peaks and in dips. Those at the Fermi level are averaged over about 0.1 eV, so beside a steep edge they take in its tail.", "The rest of the states lies in shells that aren't named, such as most elements' outer s, or in no orbital, as between the atoms. Most metals' empty p shells aren't projected on, so their neighbours' counts and shares take in part of that weight.", "The remaining notes are on the crystal's structure and ground state.", "r²SCAN+U+rVV10 can choose the wrong magnetic order, or give one to a crystal that really has none."], "caution": "The crystal's structure or ground state is in some doubt; see the notes after the results.", "structure": {"cell": {"a": 5.73, "c": 13.105}, "sites": [["Cu", "3a", 0, 0, 0], ["Mn", "9e", 0.5, 0, 0], ["O", "6c", 0, 0, 0.2608], ["O", "18h", 0.1642, 0.8358, 0.5941]], "relaxed_in": "r²SCAN+U+rVV10 (U = 3 eV on Cu and 1.7 eV on Mn)", "starting_structure": "a calculated one from the Alexandria database"}, "values": {"filled_shells": {"Cu 3d": {"electrons_per_atom": 8.9, "centre_eV": -4.96, "lower_mark_eV": -6.3, "upper_mark_eV": -2.4}, "Mn 3d": {"electrons_per_atom": 4.8, "centre_eV": -3.85, "lower_mark_eV": -6.1, "upper_mark_eV": -1.4}, "O 2p": {"electrons_per_atom": 4.8, "centre_eV": -2.91, "lower_mark_eV": -5.6, "upper_mark_eV": -0.7}}, "states_at_the_fermi_level_per_eV_per_atom": 0.18, "mean_states_per_eV_per_atom_in_ranges_from_the_fermi_level": {"−1.5 to 0 eV": 0.71, "−0.3 to 0 eV": 0.47, "0 to 0.3 eV": 0.2, "0 to 1.5 eV": 0.16}, "shares_at_the_fermi_level_percent": {"O 2p": 76, "Cu 3d": 15, "Mn 3d": 8, "the rest": 2}, "states_at_the_fermi_level_per_eV_per_atom_of_its_element": {"Cu 3d": 0.31, "Mn 3d": 0.054, "O 2p": 0.2}}, "ground_state": {"method": "r²SCAN+U+rVV10", "program": "our DFT code", "energy_above_hull_meV_per_atom": 187, "magnetic_order": "ferrimagnetic", "kind_of_order_is_decided_in_this_method": false}, "notes_on_the_results": {"notes": ["Within 1.5 eV of the Fermi level the density of states, per eV and atom and averaged over about 0.1 eV, is highest (1.05) at −1.10 eV. Within 1.5 eV of the Fermi level it is lowest (0.019) at +0.60 eV.", "The remaining notes are on the crystal's structure and ground state.", "The magnetic order is undecided, since the lowest states are too close to rank with confidence.", "The Cu ions lie on a symmetry axis and, by a rough count from the net moment, may have their d level partly filled, and no run started from a Jahn–Teller distortion that alternates from ion to ion. So r²SCAN+U+rVV10 could have missed a gap that needs such a distortion, or an order of the orbitals or charges.", "The electrons with a U may settle in several states, and this is the lowest that a search found in this cell.", "The crystal comes out as a metal with its U, which suits insulators: a U favours moments, and an order of charges or orbitals that would open a gap can be missed."]}, "run_times": {"this_property": ["Our DFT code, r²SCAN+U+rVV10 single point with density of states (12 atoms, 8×8×8 k-mesh, 14×14×14 k-mesh for the density of states, spin-polarised): 50 s on 16 vCPUs (AMD EPYC)."]}}